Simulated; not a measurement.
{"formula": "Ca4GaSb", "space_group": "Pnma", "property": "spin–orbit splittings at the band edges", "method": {"name": "r²SCAN with spin–orbit coupling", "program": "dft", "known_error": "In our tests on 11 semiconductors with no atom heavier than tellurium, r²SCAN's split-off energies were typically 5% under the measured ones (in Carrier and Wei, arXiv:cond-mat/0403409), while its gaps are usually too narrow, and its spin splittings have had only one test against measurement (Sakano et al., arXiv:1205.3005)."}, "notes": ["The bands, and so the gap, were made self-consistent with spin–orbit coupling, with no atom moved.", "The crystal has an inversion, which with time reversal keeps every level twofold, so no band's spins are split.", "Coordinates of k are in the reciprocal axes of the conventional cell."], "caution": "The crystal's structure or ground state is in some doubt; see the notes after the results.", "values": {"r²SCAN_gap_without_the_coupling_eV": 0.14, "r²SCAN_gap_with_the_coupling_eV": 0.14, "valence_top_at": "near k = (0.42, 0, 0)", "conduction_bottom_at": "Γ", "valence_spin_splitting_meV": 0, "valence_spin_splitting_coefficient_α_eV_Å": 0, "conduction_spin_splitting_meV": 0, "conduction_spin_splitting_coefficient_α_eV_Å": 0}, "structure": {"cell": {"a": 8.102, "b": 4.862, "c": 18.623}, "sites": [["Ca", "4c", 0.0118, 0.25, 0.0647], ["Ca", "4c", 0.035, 0.25, 0.7796], ["Ca", "4c", 0.1324, 0.25, 0.354], ["Ca", "4c", 0.1433, 0.25, 0.5576], ["Ga", "4c", 0.2416, 0.25, 0.9341], ["Sb", "4c", 0.2603, 0.25, 0.192]], "relaxed_in": "r²SCAN", "starting_structure": "a guess, made by putting other elements into another crystal's structure, and relaxing or resizing it with learned potentials"}, "ground_state": {"method": "r²SCAN", "program": "dft", "energy_above_hull_meV_per_atom": 0, "magnetic_order": "none"}, "notes_on_the_results": {"notes": ["Without the coupling, neither edge is a threefold level that lies clear of the other bands, so no split-off energy is given.", "The remaining notes are on the crystal's structure and ground state.", "The ground state's band edges weren't searched for again with spin–orbit coupling, so its gap with that may be too wide.", "In r²SCAN, a gap as narrow as this crystal's is often half the real one, or less."]}, "run_times": {"this_property": ["r²SCAN+SOC single point with band energies (24 atoms, 24 k-points, with a search for the band edges over many further k-points): 26 s on 16 vCPUs (AMD EPYC)."]}}